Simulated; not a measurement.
{"material": "amorphous Si₈₅Sr₁₅ oxynitride with 52% N", "nominal_atomic_percent": {"N": 30.93, "O": 28.55, "Si": 34.44, "Sr": 6.08}, "how_its_cells_were_made": "The learned potential PET-MAD-S 1.6 cooled 6 melts of about 99 atoms (starting temperature 3800 to 4200 K) at 84 to 93 K/ps, with its pressure corrected to DFT's, to 45% of their starting temperature, and then to 300 K in a few ps. VASP, in r²SCAN+rVV10 without spin, then relaxed each glass's atoms and volume at 0 K. Springs kept the hot anions from pairing. So fast a quench leaves more disorder than a real glass has, and the composition may really crystallise or unmix.", "cell": "Number 2 of 6. One cell's values scatter about the glass's.", "atoms_in_the_cell": {"N": 30, "O": 27, "Si": 33, "Sr": 6}, "structure": {"method": "A learned potential's quench, last relaxed in r²SCAN+rVV10 by our DFT code.", "cubic_cell_side_angstrom": 10.67, "positions_angstrom": {"N": [[9.37, 5.8, 10.28], [3.35, 10.62, 6.86], [6.3, 4.0, 5.18], [5.38, 3.47, 0.48], [2.72, 9.65, 3.79], [1.5, 1.26, 2.41], [7.75, 6.17, 3.99], [5.12, 8.42, 3.0], [2.56, 8.18, 8.16], [6.73, 9.66, 1.01], [8.06, 9.38, 6.14], [0.44, 7.54, 0.84], [9.9, 5.48, 2.36], [1.74, 10.06, 0.81], [7.25, 1.87, 1.82], [9.59, 1.13, 3.1], [5.48, 10.23, 5.02], [0.26, 9.48, 3.34], [1.17, 9.0, 6.27], [7.6, 8.97, 9.21], [6.74, 5.18, 9.0], [7.44, 1.34, 4.75], [6.69, 0.86, 9.84], [6.15, 0.23, 7.6], [5.03, 2.16, 6.21], [7.68, 2.56, 7.3], [7.91, 9.61, 3.42], [9.53, 9.82, 0.88], [9.59, 4.28, 8.43], [2.88, 2.31, 0.23]], "O": [[0.67, 1.77, 10.17], [3.46, 4.26, 4.88], [0.45, 3.34, 3.88], [0.69, 6.44, 8.27], [4.71, 9.36, 9.45], [3.8, 8.19, 5.6], [3.62, 7.25, 10.63], [4.4, 5.6, 2.66], [4.95, 7.07, 8.39], [8.93, 0.27, 8.14], [7.37, 4.74, 1.67], [1.99, 4.91, 2.66], [4.84, 0.91, 1.28], [8.23, 7.53, 1.08], [9.77, 8.2, 7.62], [2.28, 2.89, 8.27], [10.43, 2.76, 6.47], [0.94, 0.82, 4.96], [0.63, 5.85, 4.69], [0.46, 9.25, 9.29], [4.63, 4.72, 7.21], [8.66, 4.76, 6.05], [8.04, 3.32, 10.35], [6.57, 6.36, 6.46], [8.48, 3.51, 3.56], [3.85, 2.94, 2.73], [1.18, 4.51, 10.02]], "Si": [[7.25, 10.26, 5.0], [0.43, 1.75, 3.64], [0.38, 9.1, 0.25], [1.66, 1.17, 0.71], [8.26, 4.7, 9.48], [6.13, 9.99, 9.08], [9.45, 10.15, 2.64], [8.57, 9.3, 7.72], [2.9, 9.01, 6.72], [8.13, 8.99, 0.23], [1.22, 9.85, 4.81], [0.77, 8.14, 8.03], [4.28, 2.47, 1.23], [7.53, 1.14, 8.26], [6.42, 0.69, 0.86], [5.82, 5.85, 7.81], [6.73, 2.46, 5.81], [9.74, 6.62, 1.03], [1.76, 3.01, 9.78], [6.99, 3.33, 0.91], [4.74, 3.82, 5.81], [8.13, 1.96, 3.3], [9.15, 3.52, 7.01], [1.71, 10.22, 2.52], [4.36, 9.12, 4.34], [6.57, 9.02, 2.57], [7.29, 5.38, 5.36], [8.34, 5.02, 2.96], [10.64, 5.34, 9.26], [0.51, 4.92, 3.4], [3.49, 4.45, 3.2], [3.85, 7.94, 9.22], [4.87, 0.43, 6.41]], "Sr": [[4.84, 2.74, 8.83], [9.54, 7.59, 5.06], [0.83, 0.89, 7.57], [5.68, 6.19, 0.67], [2.69, 7.29, 2.08], [1.5, 4.58, 6.52]]}}, "density": {"method": "The volume that VASP's r²SCAN+rVV10 gave after the learned potential's quench.", "known_error": "It was 4% from the measured density (root mean square) in 45 oxide glasses and dense films.", "g_per_cm3": 3.15}, "thermal_conductivity": {"method": "Calculated by the harmonic theory of Allen and Feldman, in r²SCAN+rVV10 without spin, by our plane-wave PAW DFT code. That relaxed the cell's atoms again at its volume, to 0.003 eV/Å, and found its force constants by perturbation theory, at 500 eV and Γ. They were interpolated to 4×4×4 wavevectors, with the long-ranged forces of the Born charges. A mode's diffusivity sums its couplings to the others by the heat flux, and we gave that sum's delta function a Gaussian's standard deviation of 1.6 meV, which is four spacings of the lower half of the modes. The modes have Bose–Einstein statistics, and the structure is frozen at every temperature. Anharmonicity, the long free paths of sound waves, any electrons' heat and a film's interfaces are left out.", "known_error": "It usually reads low, and it failed its check on films. For about 55 bulk oxide glasses at room temperature, it gave a median 0.8 of the measured value, and 0.65 to 1.1 for eight in ten. About a quarter of those were measured as diffusivities, which we multiplied by our own heat capacities. For 19 oxide and nitride films the median was 0.8 too, but that range was 0.5 to 1.6, and it predicted the changes between one laboratory's films no better than assuming none. In–Zn and In–Ga–Zn oxides read 0.45 to 0.75, and no oxide of Hf or Zr could be checked. Other temperatures are nearly unchecked, and the cold values can be much lower still, as Si₃N₄'s was at 100 K.", "at_300_k_w_per_m_k": 0.925, "along_x_y_and_z_at_300_k_w_per_m_k": [1.0, 0.809, 0.961], "by_temperature_w_per_m_k": {"100 K": 0.38, "150 K": 0.577, "200 K": 0.726, "250 K": 0.839, "300 K": 0.925, "400 K": 1.04, "500 K": 1.11, "600 K": 1.16}}, "dielectric_response": {"method": "Perturbation theory in r²SCAN+rVV10 by our DFT code, on a shifted 2×2×2 mesh, with the ions' part from the harmonic modes at Γ. One soft mode can dominate that part in a cell.", "known_error": "These weren't themselves checked against measurements. In 356 oxide cells both constants were a median 2% above those of a method in VASP, whose static constant erred by about 25% against measured oxides. That one was 1.6 to 1.8 times too high for five of nine films with much La or Zr, and only 0.4 to 0.6 of the four highest measured constants, those of Nb₂O₅, SrTa₂O₆, LaLuO₃ and a bismuth borate.", "electronic_dielectric_constant": 3.25, "static_dielectric_constant": 7.83, "mean_born_charges_e": {"N": -2.26, "O": -1.91, "Si": 3.16, "Sr": 2.53}}, "run_times": ["r²SCAN+rVV10 relaxation, perturbation theory with a field and Allen–Feldman sums in our DFT code (96 atoms): 387 s on 16 vCPUs (AMD EPYC)."]}